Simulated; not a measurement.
{"formula": "K4Y3ScSe8", "space_group": "R-3m", "property": "spin–orbit splittings at the band edges", "method": {"name": "r²SCAN with spin–orbit coupling", "program": "dft", "known_error": "In our tests on 11 semiconductors with no atom heavier than tellurium, r²SCAN's split-off energies were typically 5% under the measured ones (in Carrier and Wei, arXiv:cond-mat/0403409), while its gaps are usually too narrow, and its spin splittings have had only one test against measurement (Sakano et al., arXiv:1205.3005)."}, "notes": ["The bands, and so the gap, were made self-consistent with spin–orbit coupling, with no atom moved.", "The crystal has an inversion, which with time reversal keeps every level twofold, so no band's spins are split.", "The remaining notes are on the crystal's structure and ground state.", "The gap in r²SCAN+rVV10 is typically 20 to 30% too narrow, by our tests."], "caution": "Some of these results are doubtful; see the notes after them.", "structure": {"cell": {"a": 8.257, "c": 22.645}, "sites": [["K", "3a", 0, 0, 0], ["K", "9e", 0.5, 0, 0], ["Y", "9d", 0.5, 0, 0.5], ["Sc", "3b", 0, 0, 0.5], ["Se", "6c", 0, 0, 0.2365], ["Se", "18h", 0.1614, 0.8386, 0.568]], "relaxed_in": "r²SCAN+rVV10", "starting_structure": "a calculated one from the Alexandria database"}, "values": {"r²SCAN_gap_without_the_coupling_eV": 2.07, "r²SCAN_gap_with_the_coupling_eV": 1.93, "valence_top_at": "Γ", "conduction_bottom_at": "Γ", "valence_spin_splitting_meV": 0, "valence_spin_splitting_coefficient_α_eV_Å": 0, "conduction_spin_splitting_meV": 0, "conduction_spin_splitting_coefficient_α_eV_Å": 0}, "ground_state": {"method": "r²SCAN+rVV10", "program": "dft", "energy_above_hull_meV_per_atom": 7, "magnetic_order": "none"}, "notes_on_the_results": {"notes": ["Without the coupling, the valence edge at Γ has three levels within 362 meV. With it, the second pair of levels there lies 175 meV lower than the first, and the third 608 meV lower. The closest fit to one threefold level has a split-off energy of 402 meV. That doesn't count as a value, since levels so far apart may be unrelated, and fit by chance.", "Without the coupling, the conduction edge at Γ has three levels within 62 meV. With it, the second pair of levels there lies 60 meV higher than the first, and the third 63 meV higher. The closest fit to one threefold level has a split-off energy of 4.9 meV. That doesn't count as a value, since unrelated levels can fit so small an energy by chance."]}, "run_times": {"this_property": ["r²SCAN single point, 2 runs (16 atoms): 11 s (25 k-points) and 24 s (108 k-points) on 4 vCPUs (Intel Xeon).", "r²SCAN single point with band energies (16 atoms, 25 k-points, bands at 35 k-points): 6 s on 16 vCPUs (Intel Xeon).", "r²SCAN single point with band energies (16 atoms, 25 k-points, bands at 3 k-points): 10 s on 4 vCPUs (Intel Xeon).", "r²SCAN+SOC single point with band energies (16 atoms, 25 k-points, with a search for the band edges over many further k-points): 22 s on 16 vCPUs (Intel Xeon).", "Together these used 10 vCPU-minutes."]}}